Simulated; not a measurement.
{"formula": "Na2In2B2P4O16(OH)2", "space_group": "P2_1/c", "property": "effective masses", "method": {"name": "r²SCAN without spin–orbit coupling or phonons, as the bare bands' conductivity masses, averaged over each edge's carriers at 300 K", "program": "The DFT code and BoltzTraP2 26.3.1", "known_error": "We have no test on bands as narrow as its holes', whose masses depend strongly on the functional, and whose real carriers often hop as small polarons, while in our tests the electrons' masses of 12 semiconductors were 8% off HSE06's."}, "notes": ["A carrier's mass is the harmonic mean over directions.", "The distance to the next band is the least at one k-point, among the states within 0.1 eV of the edge.", "Values are capped at 50 mₑ. A heavier mass is only rough, and the interpolation's noise can make it far too light.", "Coordinates of k are in the reciprocal axes of the conventional cell.", "The remaining notes are on the crystal's structure and ground state.", "The gap in r²SCAN is typically 20 to 30% too narrow, by our tests."], "caution": "The crystal's structure or ground state is in some doubt; see the notes after the results.", "structure": {"cell": {"a": 5.184, "b": 16.822, "c": 8.98, "beta": 121.25}, "sites": [["Na", "4e", 0.0221, 0.1618, 0.1641], ["In", "4e", 0.4771, 0.6598, 0.7992], ["H", "4e", 0.2708, 0.0289, 0.5205], ["B", "4e", 0.3516, 0.5242, 0.2432], ["P", "4e", 0.2328, 0.6689, 0.078], ["P", "4e", 0.2609, 0.0873, 0.9326], ["O", "4e", 0.0164, 0.6357, 0.6197], ["O", "4e", 0.0588, 0.1993, 0.5795], ["O", "4e", 0.1485, 0.5861, 0.1248], ["O", "4e", 0.1777, 0.0132, 0.8116], ["O", "4e", 0.3432, 0.7199, 0.2405], ["O", "4e", 0.3621, 0.0572, 0.1199], ["O", "4e", 0.4229, 0.0318, 0.6431], ["O", "4e", 0.4852, 0.6329, 0.5665], ["O", "4e", 0.4869, 0.6587, 0.0397]], "relaxed_in": "r²SCAN", "starting_structure": "a calculated one from the Materials Project"}, "values": {"electron_mass_mₑ": 0.6, "electron_masses_by_direction_mₑ": {"at 12° from [10−1]": 0.56, "along b": 0.61, "at 23° from [101]": 0.63}, "electron_density_of_states_mass_mₑ": 0.59, "effective_density_of_conduction_states_at_300_K_per_cm3": 1.1e+19, "conduction_bottom_at": "Γ", "distance_to_the_next_conduction_band_eV": 0.25, "hole_mass_mₑ": 5.5, "hole_masses_by_direction_mₑ": {"along a": 1.9, "normal to the ab plane": "over 50", "along b": "over 50"}, "hole_density_of_states_mass_mₑ": 10, "effective_density_of_valence_states_at_300_K_per_cm3": 8e+20, "valence_top_at": "zone-boundary point k = (0, 0.5, 0)", "distance_to_the_next_valence_band_eV": 0.0}, "ground_state": {"method": "r²SCAN", "program": "dft", "energy_above_hull_meV_per_atom": 0, "magnetic_order": "none"}, "notes_on_the_results": {"notes": ["The valence band comes within 0.02 eV of its top at Γ too.", "Holes, whose edge lies at the zone-boundary point k = (0, 0.5, 0): 1.90 mₑ along a, 100 normal to the ab plane and 180 along b, with a harmonic mean of 5.55. Their band comes within 0.02 eV of that edge at Γ, where the gap counts as direct. Their density-of-states mass, with all bands and valleys, is 10.1 mₑ. Two bands meet at the edge, to within 5 meV.", "The remaining notes are on the crystal's structure and ground state.", "Learned potentials relaxed some other structures of this formula and put them higher, and DFT didn't calculate them, so one may still be lower."]}, "run_times": {"this_property": ["r²SCAN single point with band energies, 6 runs (60 atoms, 18 k-points): from 27 s (bands at 33 k-points) to 3.9 min (bands at 320 k-points) on 16 vCPUs (Intel Xeon), summing to 10 min.", "BoltzTraP2, band interpolation and Boltzmann transport (60 atoms, 16 bands, 509 irreducible k-points): 14 s on 4 vCPUs (Intel Xeon).", "Together these used 2.7 vCPU-hours."]}}